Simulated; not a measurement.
{"layers_of": "CH3O", "formula": "CH3O", "series": "Only the coverage changes.", "face": "Co(0001)", "about": "Part of a network of reactions for the thermal atomic layer deposition of Co on itself. The slab was cut from the crystal at rev-vdW-DF2's lattice (a = 2.478, c = 4.003 Å), and is 6.0 Å thick, with its lowest 50% of atoms held. It's a magnet in rev-vdW-DF2, with up to 1.7 μB on an atom, and the learned potentials that proposed its structures take no spin. In rev-vdW-DF2's tests of this slab with Cl, CO and an adatom, a finer k-mesh than the energies' moved an energy of adsorption by up to 0.02 eV (1.2%), a wider cell (where the site was the same) by 0.01 eV (0.7%), and more held layers by 0.02 eV (0.9%), where the percentages are of those energies' mean size. r²SCAN+rVV10 makes the clean slab a stronger magnet than rev-vdW-DF2 does (1.80 μB an atom against 1.67), and can stand apart on it: counted from CH₄ and H₂, it puts a C atom 0.67 eV higher, against at most 0.13 on the pure metals without spin.", "method": "Plane-wave PAW DFT in our DFT code. rev-vdW-DF2 made the structures and vibrations, from starts that learned potentials proposed, and r²SCAN+rVV10, optB88-vdW and RPBE are single points on those structures. optB88-vdW is close kin to rev-vdW-DF2, so their agreement shows little. RPBE has no dispersion, so it binds large fragments too weakly, to the slab and to each other. A star marks what is adsorbed. Energies are electronic, with no zero-point energy unless they say so. PET-MAD ran with D3 dispersion. The slab is Co64, with its lowest 32 atoms held, in a cell of 0.85 nm² by 22.5 Å, with a dipole correction. Its k-mesh is 2×2 shifted for structures and 3×3 shifted for energies, which are extrapolated from a Gaussian smearing of 0.2 eV. Each energy had a search for lower electronic states. rev-vdW-DF2's also tested for a magnet, and the other methods have spin only where it found one. Each layer is the lowest that was found with every copy whole and touching the slab, and with no atom of the slab over about 1.8 Å from its site. It has to repeat with the cell, so an order that doesn't fit is missed. Copies may not come within bonding distance, of about 1.25 single bonds, except by metal, Si or B atoms, or as bare P. Nothing here tests a layer against breaking up, or against a compound of the film.", "known_errors": ["Against 9 binding energies of H, O and small molecules on Ru, Rh and Ir, derived from measurements, the mean absolute error was 0.33 eV (29% of the mean size) in rev-vdW-DF2, 0.49 (43%) in r²SCAN+rVV10, 0.33 (29%) in optB88-vdW and 0.29 (25%) in RPBE. In rev-vdW-DF2, all of them were too strong. RPBE's error is mostly that of NH₃ and two alkanes, which it binds too weakly or not at all. In rev-vdW-DF2, 7 differences between them of over 0.2 eV (0.61 on average) were 25% off, and 100% had the right sign. So rev-vdW-DF2 missed our pass mark (0.2 eV and 25%, with differences under 50% off and 85% right in sign). Trends between faces are barely tested. No measured case had a halogen, a precursor or a large ligand, or was on Mo or a compound.", "Against the 7 densest layers seen in vacuum on Ru and Rh, the mean absolute error was 0.10 of a layer (17% of the mean size) in rev-vdW-DF2, 0.14 (23%) in r²SCAN+rVV10, 0.10 (17%) in optB88-vdW and 0.08 (14%) in RPBE. Ours end where one more molecule binds by under 30 kT, partly at assumed temperatures, and Cl's and Br's were 56% and 31% too dense in rev-vdW-DF2, though slow sticking may limit the measured ones. Against 2 measured falls of binding with coverage on Ru, the mean absolute error was 0.18 eV (41% of the mean size) in rev-vdW-DF2, 0.15 (34%) in r²SCAN+rVV10, 0.18 (40%) in optB88-vdW and 0.07 (16%) in RPBE. So rev-vdW-DF2 met our pass mark (20% in the layers, and 0.2 eV and 50% in the falls). No measured case was of a large ligand, or on Mo or a compound.", "For 42 random fragments and faces, a search twice as long from another seed differed by 0.010 eV a copy on average over 216 counts (4% of their mean change with coverage), and 0.24 at worst, where no atom of the slab had moved by over 0.8 Å. Where one had, it was 0.037 eV a copy on average over 69 counts (11% of their mean change with coverage), and 0.23 at worst.", "In 54 random cases with no spin in the narrower cells, VASP's r²SCAN+rVV10 gave the changes in a copy's mean energy with coverage within 0.011 eV of this program's on average (2.4% of their mean size), and 0.05 eV at worst."], "search": "At each count the learned potential PET-MAD began 80 to 96 relaxations, of ordered and random arrangements and of changes to the lowest. Another learned potential also ranked the lowest, with short anneals. DFT relaxed up to 4 of each count, and a lower one may exist.", "reaction": "CH4(g) + H2O(g) → CH3O* + 1.5 H2(g)", "how_to_read": "A further copy's energy is the mean for those added since the row before. Structures have z from the clean slab's highest atom, and leave out H. Distances between copies leave out H. Only the last listed copy vibrates, with everything else still, and it needn't be a typical one.", "clean_face_in_rev-vdW-DF2": {"sides_Å": [[9.91, 0.0], [-4.96, 8.58]], "repeats_of_its_smallest_cell": 16, "work_function_eV": 5.21, "highest_atoms_Å": "Co 0.00 1.43 -1.94; Co -1.24 3.57 -1.94; Co -2.48 5.72 -1.94; Co -3.72 7.87 -1.94; Co 2.48 1.43 -1.94; Co 1.24 3.57 -1.94; Co 0.00 5.72 -1.94; Co -1.24 7.87 -1.94; Co 4.96 1.43 -1.94; Co 3.72 3.57 -1.94; Co 2.48 5.72 -1.94; Co 1.24 7.87 -1.94; Co 7.44 1.43 -1.94; Co 6.20 3.58 -1.94; Co 4.96 5.72 -1.94; Co 3.72 7.87 -1.94; Co 1.24 0.71 0.00; Co 0.00 2.86 0.00; Co -1.24 5.01 0.00; Co -2.48 7.15 0.00; Co 3.72 0.72 0.00; Co 2.47 2.86 0.00; Co 1.24 5.01 0.00; Co 0.00 7.15 0.00; Co 6.19 0.71 0.00; Co 4.95 2.86 0.00; Co 3.72 5.01 0.00; Co 2.48 7.15 0.00; Co 8.67 0.71 0.00; Co 7.43 2.86 0.00; Co 6.19 5.01 0.00; Co 4.95 7.15 0.00"}, "layers": [{"copies": 1, "per_nm²": 1.2, "each_further_copy_eV": {"rev-vdW-DF2": 0.34, "r²SCAN+rVV10": 0.17, "optB88-vdW": 0.26, "RPBE": 1.16, "range": "0.99 eV, 205% of their mean size (0.17 eV without RPBE)", "signs": "agree"}, "in_rev-vdW-DF2": {"copies_by_their_bonds": {"O to 3 Co": 1}, "bonds_to_the_slab_Å": {"O–Co": "1.98"}, "mean_bader_charge_e": -0.54, "work_function_eV": 4.57, "moment_of_the_cell_μB": {"clean": 106.89, "with_it": 106.98}, "largest_move_of_a_slab_atom_Å": 0.1, "the_last_copy's_wavenumbers_cm-1": "104 110 138 307 312 313 982 1130 1130 1408 1432 1433 2928 3010 3011", "structure_Å": "C 0.01 5.72 2.81; O 0.01 5.72 1.37"}}, {"copies": 2, "per_nm²": 2.4, "each_further_copy_eV": {"rev-vdW-DF2": 0.48, "r²SCAN+rVV10": 0.44, "optB88-vdW": 0.39, "RPBE": 1.32, "range": "0.93 eV, 141% of their mean size (0.09 eV without RPBE)", "signs": "agree"}, "mean_of_all_copies_eV": {"rev-vdW-DF2": 0.41, "r²SCAN+rVV10": 0.3, "optB88-vdW": 0.32, "RPBE": 1.24}, "in_rev-vdW-DF2": {"copies_by_their_bonds": {"O to 3 Co": 2}, "bonds_to_the_slab_Å": {"O–Co": "1.99"}, "to_the_nearest_other_copy_Å": "5.14", "mean_bader_charge_e": -0.56, "work_function_eV": 4.06, "moment_of_the_cell_μB": {"clean": 106.89, "with_it": 107.05}, "largest_move_of_a_slab_atom_Å": 0.09, "the_last_copy's_wavenumbers_cm-1": "95 102 137 291 297 306 996 1127 1128 1405 1431 1433 2918 2995 2996", "structure_Å": "C 0.00 5.73 2.80; O 0.01 5.72 1.37; C 6.20 2.13 2.84; O 6.20 2.14 1.41"}}, {"copies": 3, "per_nm²": 3.5, "each_further_copy_eV": {"rev-vdW-DF2": 0.48, "r²SCAN+rVV10": 0.31, "optB88-vdW": 0.38, "RPBE": 1.34, "range": "1.03 eV, 164% of their mean size (0.17 eV without RPBE)", "signs": "agree"}, "mean_of_all_copies_eV": {"rev-vdW-DF2": 0.43, "r²SCAN+rVV10": 0.31, "optB88-vdW": 0.34, "RPBE": 1.27}, "in_rev-vdW-DF2": {"copies_by_their_bonds": {"O to 3 Co": 3}, "bonds_to_the_slab_Å": {"O–Co": "1.99 to 2.00"}, "to_the_nearest_other_copy_Å": "3.81 to 4.29", "mean_bader_charge_e": -0.57, "work_function_eV": 3.67, "moment_of_the_cell_μB": {"clean": 106.89, "with_it": 107.3}, "largest_move_of_a_slab_atom_Å": 0.08, "the_last_copy's_wavenumbers_cm-1": "97 109 132 299 303 311 997 1126 1128 1402 1429 1431 2912 2986 2988", "structure_Å": "C 4.91 4.39 2.84; O 4.96 4.30 1.42; C 7.48 1.33 2.82; O 7.44 1.42 1.39; C -1.27 7.85 2.80; O -1.24 7.86 1.37"}}, {"copies": 4, "per_nm²": 4.7, "each_further_copy_eV": {"rev-vdW-DF2": 0.62, "r²SCAN+rVV10": 0.58, "optB88-vdW": 0.51, "RPBE": 1.49, "range": "0.98 eV, 122% of their mean size (0.11 eV without RPBE)", "signs": "agree"}, "mean_of_all_copies_eV": {"rev-vdW-DF2": 0.48, "r²SCAN+rVV10": 0.37, "optB88-vdW": 0.38, "RPBE": 1.33}, "in_rev-vdW-DF2": {"copies_by_their_bonds": {"O to 3 Co": 4}, "bonds_to_the_slab_Å": {"O–Co": "1.99 to 2.00"}, "to_the_nearest_other_copy_Å": "3.79", "mean_bader_charge_e": -0.58, "work_function_eV": 3.36, "moment_of_the_cell_μB": {"clean": 106.89, "with_it": 107.47}, "largest_move_of_a_slab_atom_Å": 0.07, "the_last_copy's_wavenumbers_cm-1": "96 106 152 293 298 304 1005 1124 1127 1399 1427 1432 2900 2970 2975", "structure_Å": "C 4.93 4.38 2.84; O 4.96 4.29 1.42; C 7.44 1.31 2.80; O 7.43 1.41 1.38; C -2.49 8.69 2.84; O -2.47 8.59 1.42; C 0.02 5.62 2.80; O 0.00 5.71 1.38"}}, {"copies": 5, "per_nm²": 5.9, "each_further_copy_eV": {"rev-vdW-DF2": 0.72, "r²SCAN+rVV10": 0.65, "optB88-vdW": 0.59, "RPBE": 1.69, "range": "1.10 eV, 121% of their mean size (0.13 eV without RPBE)", "signs": "agree"}, "mean_of_all_copies_eV": {"rev-vdW-DF2": 0.53, "r²SCAN+rVV10": 0.43, "optB88-vdW": 0.43, "RPBE": 1.4}, "in_rev-vdW-DF2": {"copies_by_their_bonds": {"O to 3 Co": 5}, "bonds_to_the_slab_Å": {"O–Co": "1.97 to 2.05"}, "to_the_nearest_other_copy_Å": "3.15 to 3.78", "mean_bader_charge_e": -0.59, "work_function_eV": 3.16, "moment_of_the_cell_μB": {"clean": 106.89, "with_it": 107.74}, "largest_move_of_a_slab_atom_Å": 0.14, "the_last_copy's_wavenumbers_cm-1": "99 139 185 272 278 295 1009 1122 1124 1400 1431 1433 2895 2960 2968", "structure_Å": "C 2.28 8.41 2.88; O 2.35 8.52 1.47; C 0.35 1.41 2.83; O 0.15 1.48 1.42; C 6.21 3.60 2.83; O 6.20 3.58 1.41; C -1.29 6.59 2.84; O -1.25 6.45 1.43; C 2.45 4.41 2.85; O 2.48 4.30 1.43"}}, {"copies": 6, "per_nm²": 7.1, "each_further_copy_eV": {"rev-vdW-DF2": 0.78, "r²SCAN+rVV10": 0.55, "optB88-vdW": 0.64, "RPBE": 1.85, "range": "1.30 eV, 136% of their mean size (0.23 eV without RPBE)", "signs": "agree"}, "mean_of_all_copies_eV": {"rev-vdW-DF2": 0.57, "r²SCAN+rVV10": 0.45, "optB88-vdW": 0.46, "RPBE": 1.47}, "in_rev-vdW-DF2": {"copies_by_their_bonds": {"O to 3 Co": 6}, "bonds_to_the_slab_Å": {"O–Co": "1.99 to 2.06"}, "to_the_nearest_other_copy_Å": "3.16", "mean_bader_charge_e": -0.59, "work_function_eV": 2.98, "moment_of_the_cell_μB": {"clean": 106.89, "with_it": 108.24}, "largest_move_of_a_slab_atom_Å": 0.15, "the_last_copy's_wavenumbers_cm-1": "121 157 249 265 280 299 1010 1119 1121 1399 1430 1442 2892 2959 2978", "structure_Å": "C -0.94 3.69 2.85; O -1.11 3.64 1.44; C 2.43 1.11 2.85; O 2.47 1.29 1.44; C 5.90 2.02 2.88; O 6.06 2.07 1.47; C 3.47 8.06 2.85; O 3.60 7.94 1.44; C 2.52 4.61 2.88; O 2.48 4.45 1.47; C -3.46 6.24 2.88; O -3.58 6.36 1.47"}}, {"copies": 7, "per_nm²": 8.2, "each_further_copy_eV": {"rev-vdW-DF2": 0.94, "r²SCAN+rVV10": 0.65, "optB88-vdW": 0.79, "RPBE": 2.11, "range": "1.46 eV, 130% of their mean size (0.29 eV without RPBE)", "signs": "agree"}, "mean_of_all_copies_eV": {"rev-vdW-DF2": 0.62, "r²SCAN+rVV10": 0.48, "optB88-vdW": 0.51, "RPBE": 1.56}, "in_rev-vdW-DF2": {"copies_by_their_bonds": {"O to 3 Co": 7}, "bonds_to_the_slab_Å": {"O–Co": "1.95 to 2.12"}, "to_the_nearest_other_copy_Å": "2.87 to 3.13", "mean_bader_charge_e": -0.59, "work_function_eV": 2.93, "moment_of_the_cell_μB": {"clean": 106.89, "with_it": 108.77}, "largest_move_of_a_slab_atom_Å": 0.16, "the_last_copy's_wavenumbers_cm-1": "135 165 177 226 260 306 996 1111 1117 1397 1428 1434 2901 2961 2983", "structure_Å": "C -0.93 3.09 2.84; O -1.06 3.44 1.48; C -1.42 6.44 2.93; O -1.38 6.52 1.52; C 2.60 1.45 2.86; O 2.59 1.38 1.45; C 5.65 3.70 2.81; O 5.99 3.65 1.44; C 4.88 8.04 2.83; O 4.83 8.48 1.49; C 1.34 8.44 2.80; O 1.36 7.98 1.46; C 2.29 4.96 2.83; O 2.46 4.51 1.50"}}, {"copies": 8, "per_nm²": 9.4, "each_further_copy_eV": {"rev-vdW-DF2": 1.75, "r²SCAN+rVV10": 1.42, "optB88-vdW": 1.62, "RPBE": 3.17, "range": "1.75 eV, 88% of their mean size (0.33 eV without RPBE)", "signs": "agree"}, "mean_of_all_copies_eV": {"rev-vdW-DF2": 0.76, "r²SCAN+rVV10": 0.6, "optB88-vdW": 0.65, "RPBE": 1.76}, "in_rev-vdW-DF2": {"copies_by_their_bonds": {"O to 3 Co": 8}, "bonds_to_the_slab_Å": {"O–Co": "1.97 to 2.09"}, "to_the_nearest_other_copy_Å": "3.01 to 3.05", "mean_bader_charge_e": -0.59, "work_function_eV": 2.91, "moment_of_the_cell_μB": {"clean": 106.89, "with_it": 109.43}, "largest_move_of_a_slab_atom_Å": 0.14, "the_last_copy's_wavenumbers_cm-1": "197 216 230 268 330 425 1007 1118 1138 1401 1425 1468 2895 3008 3044", "structure_Å": "C 0.07 0.38 2.92; O -0.16 0.13 1.55; C 1.97 4.10 2.86; O 2.29 4.37 1.51; C 1.60 7.97 2.84; O 1.38 7.81 1.46; C 3.05 0.82 2.72; O 2.64 1.33 1.46; C 4.79 5.88 2.86; O 5.04 5.67 1.48; C -1.39 3.14 2.86; O -1.12 3.46 1.51; C -1.24 6.24 2.91; O -1.38 6.52 1.53; C 5.54 2.72 2.77; O 5.98 2.27 1.50"}}, {"copies": 9, "per_nm²": 10.6, "each_further_copy_eV": {"rev-vdW-DF2": 2.6, "r²SCAN+rVV10": 2.07, "optB88-vdW": 2.49, "RPBE": 4.2, "range": "2.13 eV, 75% of their mean size (0.53 eV without RPBE)", "signs": "agree"}, "mean_of_all_copies_eV": {"rev-vdW-DF2": 0.97, "r²SCAN+rVV10": 0.76, "optB88-vdW": 0.85, "RPBE": 2.03}, "in_rev-vdW-DF2": {"copies_by_their_bonds": {"O to 3 Co": 8, "O to 2 Co": 1}, "bonds_to_the_slab_Å": {"O–Co": "1.92 to 2.20"}, "to_the_nearest_other_copy_Å": "2.73 to 2.88", "mean_bader_charge_e": -0.58, "work_function_eV": 3.01, "moment_of_the_cell_μB": {"clean": 106.89, "with_it": 110.18}, "largest_move_of_a_slab_atom_Å": 0.3, "the_last_copy_is_bonded": "O to 3 Co", "the_last_copy's_wavenumbers_cm-1": "251 259 272 325 336 361 1005 1108 1115 1404 1446 1457 2936 3066 3115", "structure_Å": "C 5.41 3.06 2.67; O 5.02 3.82 1.55; C 0.00 0.29 2.71; O 0.02 1.03 1.50; C 6.59 0.06 2.82; O 7.11 0.13 1.51; C 2.07 3.05 2.74; O 1.58 3.52 1.50; C 3.88 5.96 2.82; O 3.80 6.37 1.47; C -1.24 2.99 2.95; O -1.42 3.39 1.60; C 3.17 0.07 2.88; O 2.76 0.16 1.52; C 7.16 5.80 2.90; O 7.20 5.85 1.48; C 0.49 5.80 2.88; O 0.12 6.00 1.52"}}, {"copies": 10, "per_nm²": 11.8, "each_further_copy_eV": {"rev-vdW-DF2": 3.9, "r²SCAN+rVV10": 3.79, "optB88-vdW": 3.75, "RPBE": 4.94, "range": "1.19 eV, 29% of their mean size (0.15 eV without RPBE)", "signs": "agree"}, "mean_of_all_copies_eV": {"rev-vdW-DF2": 1.26, "r²SCAN+rVV10": 1.06, "optB88-vdW": 1.14, "RPBE": 2.32}, "in_rev-vdW-DF2": {"copies_by_their_bonds": {"O to 3 Co": 7, "O to 1 Co": 3}, "bonds_to_the_slab_Å": {"O–Co": "1.86 to 2.12"}, "to_the_nearest_other_copy_Å": "2.65 to 2.80", "mean_bader_charge_e": -0.55, "work_function_eV": 3.4, "moment_of_the_cell_μB": {"clean": 106.89, "with_it": 111.21}, "largest_move_of_a_slab_atom_Å": 0.58, "the_last_copy_is_bonded": "O to 1 Co", "the_last_copy's_wavenumbers_cm-1": "205 218 247 311 331 360 1052 1120 1128 1434 1437 1451 2832 2881 2907", "structure_Å": "C 2.48 8.32 2.70; O 2.50 8.41 1.29; C -2.41 8.44 2.94; O -2.49 8.62 1.53; C 3.43 4.32 2.67; O 3.72 3.85 1.37; C -2.68 5.36 2.70; O -2.47 5.59 1.32; C 0.22 1.38 2.69; O -0.04 1.45 1.31; C 0.31 4.16 2.54; O 1.08 3.85 1.37; C 0.22 6.85 3.70; O 0.10 7.10 2.33; C 7.38 2.71 3.75; O 7.43 2.66 2.36; C 4.72 1.72 2.69; O 4.97 1.44 1.32; C 4.72 6.78 3.79; O 4.87 6.90 2.41"}}], "denser_layers": "The search stopped once further copies bound over 3.5 eV more weakly than a lone one on PET-MAD. Beyond 9 in the cell further copies bind over 3.5 eV more weakly than a lone one in rev-vdW-DF2, so those rows are forced packings. A real layer may saturate well before that.", "whether_the_methods_agree_on_further_copies": {"margin_eV": 0.05, "on_each_member's_sign": {"agree": 10, "disagree": 0}, "on_each_pair's_order": {"agree": 41, "disagree": 1, "too_close_to_tell": 3}}, "run_times": ["a search for a fragment's layers with the learned potential PET-MAD (119 atoms): 4,258 s on 16 vCPUs (Intel Xeon).", "anneals by molecular dynamics, and relaxations with a learned potential, and not DFT, 10 runs (69 to 114 atoms): 101 to 186 s each on one shared H100.", "relaxations with a learned potential, and not DFT, 10 runs (69 to 114 atoms): 1 to 3 s each on one shared H100.", "rev-vdW-DF2 relaxation of a slab in our DFT code, 40 runs (64 to 114 atoms): 82 to 1,010 s each on 16 vCPUs (AMD EPYC, Intel Xeon).", "rev-vdW-DF2 single point on a slab in our DFT code, with a search for lower electronic states, 9 runs (64 to 99 atoms): 126 to 547 s each on 16 vCPUs (AMD EPYC, Intel Xeon).", "r²SCAN+rVV10 single point on a slab in our DFT code, with a search for lower electronic states, 8 runs (64 to 99 atoms): 241 to 966 s each on 16 vCPUs (AMD EPYC, Intel Xeon).", "optB88-vdW single point on a slab in our DFT code, with a search for lower electronic states, 8 runs (64 to 99 atoms): 126 to 277 s each on 16 vCPUs (AMD EPYC, Intel Xeon).", "RPBE single point on a slab in our DFT code, with a search for lower electronic states, 8 runs (64 to 99 atoms): 124 to 552 s each on 16 vCPUs (AMD EPYC, Intel Xeon).", "rev-vdW-DF2 force constants of an adsorbate by finite differences in our DFT code, 10 runs (69 to 114 atoms): 487 to 1,979 s each on 16 vCPUs (AMD EPYC, Intel Xeon).", "rev-vdW-DF2 single point on a slab in our DFT code, with a search for lower electronic states, 3 runs (104 to 114 atoms): 103 to 115 s each on 32 vCPUs (AMD EPYC, Intel Xeon).", "r²SCAN+rVV10 single point on a slab in our DFT code, with a search for lower electronic states, 3 runs (104 to 114 atoms): 219 to 330 s each on 32 vCPUs (AMD EPYC, Intel Xeon).", "optB88-vdW single point on a slab in our DFT code, with a search for lower electronic states, 3 runs (104 to 114 atoms): 94 to 118 s each on 32 vCPUs (AMD EPYC, Intel Xeon).", "RPBE single point on a slab in our DFT code, with a search for lower electronic states, 3 runs (104 to 114 atoms): 78 to 85 s each on 32 vCPUs (AMD EPYC)."]}